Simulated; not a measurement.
{"formula": "Ti2In2C", "space_group": "R-3m", "property": "optical response and colour of a metal", "method": {"name": "r²SCAN", "program": "dft", "known_error": "In our tests on 21 metals, its reflectance near 633 nm missed the measured one by 4 percentage points in the median, but by 19 to 28 in copper, TiN and AuAl₂, and in an earlier test by 38 in VN."}, "notes": ["The spectrum is that of independent particles, without local fields or spin–orbit coupling. The free electrons' damping isn't calculated, but taken as 0.1 eV. The transitions between bands are smeared by 0.1 eV, and their lifetimes, which would smooth peaks and dips, are left out.", "A reflectance is a flat surface's at normal incidence, and the colour is that of its mirror reflection in daylight. They and ε are means over polarisations. The film is free-standing and has that mean ε, and the sunlight is AM1.5G. The sphere is far smaller than the wavelength, and a value for a range is a mean over photon energy.", "The lowest plasmon is taken as the first energy at which ε₁ rises through zero with an ε₂ under 2, or under 5 if that zero is sharp. The strongest peak of energy loss can lie far higher. Over 8 eV ε₁ often grazes zero, so the plasmon can be many eV wide, and another zero could have counted. Its energy hasn't been tested against measurement."], "values": {"unscreened_plasma_energy_of_free_electrons_eV": 4.45, "least_unscreened_plasma_energy_over_polarisations_eV": 2.17, "polarisation_of_plasmon_and_onset": "across c", "lowest_plasmon_eV": 13.06, "interband_onset_eV": null, "reflectance_percent": {"450 nm": 54, "550 nm": 55, "633 nm": 56, "650 nm": 57}, "permittivity_at_633_nm": {"ε1": 3.0, "ε2": 24}, "interband_ε2": {"0.5 eV": 33, "0.75 eV": 33, "1 eV": 17, "1.25 eV": 17, "1.5 eV": 29, "2 eV": 23, "3 eV": 19, "5 eV": 8.3}, "colour_CIELAB": {"L*": 79, "a*": 1, "b*": 0, "C*": 1}, "sunlight_absorbed_by_an_opaque_piece_percent": 43, "daylight_through_a_10_nm_film_percent": 20, "width_of_hyperbolic_range_eV": 0.0, "absorption_of_a_small_sphere_in_water_um2_per_um3": {"400 to 700 nm": 12, "700 to 1350 nm": 4.3}, "mean_interband_ε2_from_800_to_2500_nm": 25}, "structure": {"cell": {"a": 3.176, "c": 29.318}, "sites": [["Ti", "6c", 0, 0, 0.2961], ["In", "6c", 0, 0, 0.4518], ["C", "3a", 0, 0, 0]], "relaxed_in": "r²SCAN", "starting_structure": "a calculated one from the Alexandria database"}, "ground_state": {"method": "r²SCAN", "program": "dft", "energy_above_hull_meV_per_atom": 34, "magnetic_order": "none"}, "notes_on_the_results": {"notes": ["The free electrons' plasma energy is 4.45 eV (5.2 across c and 2.2 along c). The plasmon is given for light polarised across c, where the crystal conducts best. That polarisation's ε₁ first rises through zero at 1.14 eV, but with an ε₂ of 15 that is too damped to count as a plasmon. The lowest zero that is sharp, or has little loss, is the plasmon at 13.06 eV.", "Up to 8 eV, the mean ε₂ of the transitions between bands has a local peak of 29 at 1.6 eV. For light polarised across c, the ε₂ of the transitions between bands is already over 1 at 0.3 eV, the lowest energy that is looked at, so no onset is given. A clear window, in which it stays under 1 just above the plasmon, is looked for only where the plasmon lies under 5 eV.", "At 633 nm, by axis, ε is −2.3 + 23i across c and 14 + 26i along c. Depending on the polarisation, it reflects 58% across c and 53% along c, a contrast of 4 points by the unrounded values.", "Between 0.5 and 5 eV, a small sphere of it in water absorbs with its most prominent peak at 1.12 eV, where its cross-section for each volume is 6.2 μm² per μm³ and ε is −1.7 + 15i for the polarisation that absorbs most. By 5 eV that cross-section has risen further, to 64. The sphere's plasmon needs ε₁ near −3.5 and a small ε₂.", "From 1.60 eV to 3.17 eV, ε₁ is negative for one polarisation and positive for another, and that is the widest of several such stretches. But to count as hyperbolic it has to be larger in size than ε₂ in both, and no such range is 0.05 eV wide. Within that stretch it comes nearest at 3.00 eV, where ε is −3.2 + 17i across c and 4.4 + 23i along c."]}, "run_times": {"this_property": ["r²SCAN single point with independent-particle optics (5 atoms, 784 k-points, 65 bands, k·p interpolation between the k-points): 49 s on 4 vCPUs (AMD EPYC)."]}}